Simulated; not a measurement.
{"formula": "Ba2Mg3In", "space_group": "R-3m", "property": "orbital make-up of the electronic states", "method": {"name": "r²SCAN, with Löwdin's projections of the states", "program": "our DFT code", "known_error": "In our tests on 61 crystals, our DFT code and VASP agreed within 0.05 eV on a centre and 1 point on a share nine times in ten, but another choice of orbitals often changes a share by 10 to 60% of itself, and typically moves a centre by 0.1 eV, or by 0.3 for an early metal's d and 0.7 for a metal's p."}, "notes": ["Our DFT code projects the states on free atoms' orbitals, made orthogonal by Löwdin's method, and our own script averages over energy, so counts and shares are approximate.", "A shell's centre is the mean energy of the middle 80% of its filled states, over all its element's atoms, and its marks are the means around their 10% and 90% points. Its count includes its share of the bonds, so a formally empty shell has one too.", "Energies are from the Fermi level, and states are counted down to −17 eV. A shell may have gaps between its marks, so its centre is a mean and needn't be a level. Weight in a distant band can pull a mark far out, and the centre too.", "Densities of states are of both spins, and are converged to about 5%, except beside narrow peaks and in dips. Those at the Fermi level are averaged over about 0.1 eV, so beside a steep edge they take in its tail.", "The rest of the states lies in shells that aren't named, such as most elements' outer s, or in no orbital, as between the atoms. Most metals' empty p shells aren't projected on, so their neighbours' counts and shares take in part of that weight.", "The empty d shell of Ba is projected on for the shares, and not for the counts.", "The d shell of Ba is wide enough to take in part of the neighbours' states, so its weight at the Fermi level can be too high.", "These states are calculated without spin–orbit coupling, which would split Ba 5p and In 5p."], "structure": {"cell": {"a": 6.482, "c": 16.189}, "sites": [["Ba", "6c", 0, 0, 0.3718], ["Mg", "9d", 0.5, 0, 0.5], ["In", "3a", 0, 0, 0]], "relaxed_in": "r²SCAN", "starting_structure": "a calculated one from the Alexandria database"}, "values": {"filled_shells": {"Ba 5p": {"electrons_per_atom": 6.0, "centre_eV": -14.03, "lower_mark_eV": -14.3, "upper_mark_eV": -13.8}, "In 5s": {"electrons_per_atom": 1.7, "centre_eV": -5.09, "lower_mark_eV": -6.0, "upper_mark_eV": -2.2}, "In 5p": {"electrons_per_atom": 3.4, "centre_eV": -1.49, "lower_mark_eV": -3.8, "upper_mark_eV": -0.3}}, "states_at_the_fermi_level_per_eV_per_atom": 0.8, "mean_states_per_eV_per_atom_in_ranges_from_the_fermi_level": {"−1.5 to 0 eV": 0.59, "−0.3 to 0 eV": 0.87, "0 to 0.3 eV": 0.68, "0 to 1.5 eV": 0.64}, "shares_at_the_fermi_level_percent": {"Ba 5d": 51, "In 5p": 13, "In 5s": 1, "the rest": 35}, "states_at_the_fermi_level_per_eV_per_atom_of_its_element": {"Ba 5d": 1.22, "In 5s": 0.035, "In 5p": 0.61}}, "ground_state": {"method": "r²SCAN", "program": "our DFT code", "energy_above_hull_meV_per_atom": 27, "magnetic_order": "none"}, "notes_on_the_results": {"notes": ["Within 1.5 eV of the Fermi level the density of states, per eV and atom and averaged over about 0.1 eV, is highest (0.86) at −0.25 eV. Within 1.5 eV of the Fermi level it is lowest (0.24) at −1.35 eV."]}, "run_times": {"this_property": ["Our DFT code, r²SCAN single point with density of states, 2 runs (6 atoms, 7×7×7 k-mesh, 13×13×13 k-mesh for the density of states): 14 s each on 16 vCPUs (AMD EPYC).", "Of these, the runs added for the analysis of the shells (methods run: r²SCAN) used 3.7 vCPU-minutes.", "Of these, the runs added for the analysis of the Fermi level (methods run: r²SCAN) used 3.7 vCPU-minutes.", "A calculation may also rest on runs that weren't added for it."]}}